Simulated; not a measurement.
{"formula": "MnAlCl5", "space_group": "C2/c", "property": "effective masses", "method": {"name": "r²SCAN+U+rVV10 without spin–orbit coupling or phonons, as the bare bands' conductivity masses, averaged over each edge's carriers at 300 K", "program": "The DFT code and BoltzTraP2 26.3.1"}, "notes": ["A carrier's mass is the harmonic mean over directions.", "The distance to the next band is the least at one k-point, among the states within 0.1 eV of the edge.", "The moments are held in their order, which a real crystal may have lost at 300 K. Another order, even of nearly the same energy, can halve or double a heavy mass.", "These masses can depend strongly on the U, and with the same U two codes differed by a quarter in one of our tests. Real carriers in such a crystal may hop as small polarons, which are left out.", "Coordinates of k are in the reciprocal axes of the conventional cell.", "The remaining notes are on the crystal's structure and ground state.", "In our tests on five chlorides and bromides, the gap in r²SCAN with a U was up to 1.5 eV too narrow.", "r²SCAN+U+rVV10 can choose the wrong magnetic order, or give one to a crystal that really has none."], "caution": "Some of these results are doubtful; see the notes after them.", "values": {"electron_mass_mₑ": 1.7, "electron_masses_by_direction_mₑ": {"at 6° from c": 1.2, "at 6° from the normal to the bc plane": 1.6, "along b": 3.2}, "electron_density_of_states_mass_mₑ": 2.1, "effective_density_of_conduction_states_at_300_K_per_cm3": 7.7e+19, "conduction_bottom_at": "Γ", "distance_to_the_next_conduction_band_of_its_spin_eV": 0.12, "hole_mass_mₑ": 4.7, "hole_masses_by_direction_mₑ": {"at 3° from c": 1.9, "at 3° from the normal to the bc plane": 16, "along b": 19}, "hole_density_of_states_mass_mₑ": 6.4, "effective_density_of_valence_states_at_300_K_per_cm3": 4e+20, "valence_top_at": "zone-boundary point k = (0.5, 0.5, −0.5)", "distance_to_the_next_valence_band_of_its_spin_eV": 0.32}, "structure": {"cell": {"a": 9.653, "b": 9.188, "c": 9.296, "beta": 118.54}, "sites": [["Mn", "4a", 0, 0, 0], ["Al", "4e", 0, 0.4045, 0.25], ["Cl", "4e", 0, 0.924, 0.25], ["Cl", "8f", 0.0256, 0.2786, 0.4557], ["Cl", "8f", 0.1986, 0.4503, 0.8388]], "relaxed_in": "r²SCAN+U+rVV10 (U = 1.7 eV on Mn)", "starting_structure": "a calculated one from the Alexandria database"}, "ground_state": {"method": "r²SCAN+U+rVV10", "program": "dft", "energy_above_hull_meV_per_atom": 60, "magnetic_order": "antiferromagnetic"}, "notes_on_the_results": {"on_the_method": {"known_error": "We have no test on magnets or on bands as narrow as its holes', whose masses depend strongly on the functional and the U, and whose real carriers often hop as small polarons."}}, "run_times": {"this_property": ["r²SCAN+U+rVV10 single point with band energies, 5 runs (14 atoms, 128 k-points, spin-polarised): from 19 s (bands at 273 k-points) to 61 s (bands at 320 k-points) on 16 vCPUs, summing to 3.3 min.", "BoltzTraP2, band interpolation and Boltzmann transport (14 atoms, 10 bands, 606 irreducible k-points): 8 s on 4 vCPUs (Intel Xeon).", "Together these used 53 vCPU-minutes."]}}